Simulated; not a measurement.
{"formula": "CaNiGe", "space_group": "P2_1/c", "property": "electric field gradients and quadrupole couplings", "method": {"name": "r²SCAN", "program": "our DFT code", "known_error": "In our tests on 74 crystals, 83 quadrupole couplings of various elements lay typically 10% from the measured ones, and within 25% four times in five, though small ones can be far off."}, "notes": ["The gradients are for atoms at rest. Vzz is the tensor's principal value of largest size. A coupling is the size of eQVzz/h, for the isotope's tabulated quadrupole moment Q (Stone, IAEA, INDC(NDS)-0833, 2021).", "The gradient at Ni is less sure than the known error says. In our repeats of gradients over 0.3 × 10²¹ V/m² that passed our other checks, our DFT code's and VASP's sizes differed by over a quarter at 17 of 48 sites of Ni and 12 of 44 of Ir, against 4% of all others."], "caution": "Some of these results are doubtful; see the notes after them.", "values": {"sites": {"Ca": {"Vzz_1e21_V_per_m2": -1.08, "asymmetry": 0.22, "Vzz_axis": "at 13° to its shortest bond (to Ni)", "isotope": "43Ca", "quadrupole_coupling_size_MHz": 1.06, "highest_NQR_line_MHz": 0.227}, "Ni": {"Vzz_1e21_V_per_m2": -1.65, "asymmetry": 0.6, "isotope": "61Ni", "quadrupole_coupling_size_MHz": 6.48, "highest_NQR_line_MHz": 3.43}, "Ge": {"Vzz_1e21_V_per_m2": -10.1, "asymmetry": 0.99, "isotope": "73Ge", "quadrupole_coupling_size_MHz": 47.9, "highest_NQR_line_MHz": 7.3}}}, "structure": {"cell": {"a": 5.988, "b": 5.948, "c": 7.441, "beta": 119.5}, "sites": [["Ca", "4e", 0.2002, 0.1407, 0.3915], ["Ni", "4e", 0.387, 0.5954, 0.322], ["Ge", "4e", 0.2612, 0.6421, 0.5668]], "relaxed_in": "r²SCAN", "starting_structure": "a calculated one from the Alexandria database"}, "ground_state": {"method": "r²SCAN", "program": "our DFT code", "energy_above_hull_meV_per_atom": 0, "magnetic_order": "none"}, "notes_on_the_results": {"notes": ["At Ni and Ge, a coarser mesh of k-points may change the gradient by up to a quarter, or by 0.04 × 10²¹ V/m² where it is small.", "Where the asymmetry is near 1, Vzz's sign and axis say little."]}, "run_times": {"this_property": ["Our DFT code, r²SCAN single point with electric field gradients, 2 runs (12 atoms): 16 s (392 k-points) and 34 s (864 k-points) on 16 vCPUs (AMD EPYC)."]}}